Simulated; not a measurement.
{"formula": "Cr3Ga4", "space_group": "C2/m", "property": "Bader charges", "method": {"name": "r²SCAN, with Bader's analysis of the density", "program": "our DFT code", "known_error": "In our tests on over 100 crystals, our DFT code's and VASP's mean charges of an element differed by 0.01 e in the median, and by about 0.3 e at most, in perchlorates, where our DFT code's match a calculation with all the electrons."}, "notes": ["Sites are numbered by element in the order of the structure's list, and are given only where an element's atoms differ by 0.05 e or more.", "A Bader charge is not an oxidation state: in a salt it's usually smaller, and in an alloy it also counts how the atoms share the space.", "Our own script averages the atoms' charges, and gives any maximum of the density on a bond between two like atoms of a non-metal or metalloid to those atoms.", "Electrons between the atoms, as in an electride, count as an atom's unless the density has a maximum there.", "The remaining notes are on the crystal's structure and ground state.", "r²SCAN puts the magnetic metals Cr, Fe and Co too low in energy beside many of their compounds, so one that has been made can seem unstable, most of all where that element is among its competing phases.", "r²SCAN can give a metal moments that are too large, or that the real one lacks, and can choose the wrong order.", "r²SCAN's large moments on Cr made several metals' volumes over 5% too large in our tests."], "caution": "The crystal's structure or ground state is in some doubt; see the notes after the results.", "values": {"mean_charges_e": {"Cr": 0.41, "Ga": -0.31}, "charges_of_unlike_sites_e": {"Cr1": 0.33, "Cr2": 0.4, "Cr3": 0.44, "Cr4": 0.41, "Ga1": -0.29, "Ga2": -0.41, "Ga3": -0.32, "Ga4": -0.25}, "mean_basin_volumes_Å3": {"Cr": 12.9, "Ga": 17.5}}, "structure": {"cell": {"a": 10.493, "b": 7.911, "c": 8.192, "beta": 106.8}, "sites": [["Cr", "2a", 0, 0, 0], ["Cr", "4i", 0.2344, 0, 0.6443], ["Cr", "4i", 0.5073, 0, 0.6925], ["Cr", "8j", 0.1373, 0.2014, 0.8401], ["Ga", "4i", 0.0494, 0, 0.3497], ["Ga", "4i", 0.2572, 0, 0.1025], ["Ga", "8j", 0.1077, 0.2853, 0.1488], ["Ga", "8j", 0.1408, 0.2989, 0.5335]], "relaxed_in": "r²SCAN", "starting_structure": "a measured one from the Crystallography Open Database"}, "ground_state": {"method": "r²SCAN", "program": "our DFT code", "energy_above_hull_meV_per_atom": 49, "magnetic_order": "antiferromagnetic"}, "notes_on_the_results": {"notes": ["The remaining notes are on the crystal's structure and ground state.", "Its volume ends 7% larger than in the measured structure from which it began, which is beyond the usual error."]}, "run_times": {"this_property": ["Our DFT code, r²SCAN single point with Bader charges (42 atoms, 162 k-points, spin-polarised): 7.1 min on 16 vCPUs (AMD EPYC)."]}}